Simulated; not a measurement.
{"formula": "Tl2PbUBr8", "space_group": "P-1", "property": "band gap", "method": {"name": "HSE06, without phonons or spin–orbit coupling", "program": "dft", "known_error": "We have no test on such magnets, and in our tests on four magnetic dioxides of actinides HSE06 missed the measured gap by 0.3 eV on average."}, "notes": ["The least direct gap is taken within one spin.", "Spin–orbit coupling, which is left out, may narrow this gap.", "In our tests on 186 insulators with lead, it took 0.3 eV off the gap in the median, and up to 1.4.", "Coordinates of k are in the reciprocal axes of the conventional cell.", "The remaining notes are on the crystal's structure and ground state.", "The ground state's moments on uranium are the spins alone, without the orbital moments that spin–orbit coupling brings. The real moments on uranium, and their order, may be quite different, or they may vanish.", "An order of f orbitals can distort a crystal far more here than it really does.", "r²SCAN+U can choose the wrong magnetic order, or give one to a crystal that really has none."], "caution": "The crystal's structure or ground state is in some doubt; see the notes after the results.", "structure": {"cell": {"a": 7.307, "b": 8.011, "c": 8.897, "alpha": 74.88, "beta": 72.97, "gamma": 73.8}, "sites": [["Tl", "2i", 0.4348, 0.3752, 0.2764], ["Pb", "1a", 0, 0, 0], ["U", "1b", 0, 0, 0.5], ["Br", "2i", 0.1721, 0.6458, 0.5557], ["Br", "2i", 0.2118, 0.6257, 0.0236], ["Br", "2i", 0.2497, 0.0742, 0.6535], ["Br", "2i", 0.2632, 0.0489, 0.1957]], "relaxed_in": "r²SCAN+U (U = 1 eV on uranium)", "starting_structure": "a calculated one from the Alexandria database"}, "values": {"band_gap_eV": 2.66, "gap_type": "indirect, but nearly direct", "valence_top_at": "zone-boundary point k = (0, 0.5, 0.5)", "conduction_bottom_at": "zone-boundary point k = (0.5, 0.5, 0)", "least_direct_gap_eV": 2.68, "least_direct_gap_at": "zone-boundary point k = (0, 0.5, 0.5)", "band_gap_with_spin_orbit_eV": null, "sizes_of_the_largest_moments_within_atomic_spheres_μB": {"U": 1.94}}, "ground_state": {"method": "r²SCAN+U", "program": "dft", "energy_above_hull_meV_per_atom": 42, "band_gap_eV": 1.65, "band_gap_with_spin_orbit_eV": 1.48, "magnetic_order": "ferromagnetic", "kind_of_order_is_decided_in_this_method": false}, "notes_on_the_results": {"notes": ["Both edges belong to the majority spin.", "HSE06 with spin–orbit coupling isn't set up here for magnets. The change that the coupling makes in r²SCAN+U would leave a gap of 2.50 eV, but what it does to this partly filled shell there needn't hold in HSE06.", "The remaining notes are on the crystal's structure and ground state.", "The crystal's relaxation moved far from the starting structure.", "The crystal's relaxation began in space group P2/m with 12 atoms in the primitive cell, and didn't keep that symmetry.", "The magnetic order is undecided, since the lowest states are too close to rank with confidence."]}, "run_times": {"this_property": ["HSE06 single point with band energies, 2 runs (12 atoms, 18 k-points, bands at 6 k-points, spin-polarised): 16 to 50 min each on 16 vCPUs (Intel Xeon).", "PBEsol+U single point, 2 runs (12 atoms, 8 k-points, spin-polarised): 33 s to 3.5 min each on 4 vCPUs (Intel Xeon).", "PBEsol+U search for the lowest filling of the orbitals (12 atoms, 8 k-points, spin-polarised, light settings): 5.3 min on 4 vCPUs (Intel Xeon).", "Together these used 18 vCPU-hours."]}}